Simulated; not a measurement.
{"material": "amorphous SiO₂/largely crystalline HfO₂ with an oxide layer of Ca", "family": "dipole layers between amorphous silica and largely crystalline hafnia", "design": {"dopant": "Ca", "codopant": null, "share": 50}, "added_cations_1e14_per_cm2": {"Ca": 7.26}, "method": "Learned potentials made this structure. NEP89 quenched the two films, and PET-MAD relaxed them, and then, with every mass set to 25 u, melted the middle of the stack at 5000 K, held it at 3200 K for 4.5 ps, cooled it to 1400 K in 9 ps and then to 100 K, and relaxed it. r²SCAN at 500 eV (PAW, Γ point, dipole correction) then relaxed it for up to 12 steps, towards 0.12 eV/Å. Atoms tagged 0 stayed where the potentials put them, and those tagged 2 moved as one body. The undoped stacks' and crystalline oxides' values were calculated beforehand in the DFT code, with the same PAW files. A threshold shift is the vacuum step of a blank, which is the same stack with a layer of HfO₂, less this stack's.", "check_against_measurements": "This method missed its check: for six elements, differences between mean shifts were 0.32 V off, where 0.25 was allowed and predicting no change gives 0.44. That supports a large change's direction, and not its size. The other quantities are unchecked. No measured shift was compared for Ca.", "limits": "There is no silicon channel, gate metal or fixed charge, and the layer was put at the interface by hand. The potentials have no explicit long-range electrostatics. PET-MAD's energies favour large dipoles more than r²SCAN's do, so it probably exaggerates differences between layers. The slab's free faces can set its gap. The melt's height is fixed by an assumed volume for each oxide, which the added thickness mostly repeats.", "note": "This is one small glass. Its step scatters from glass to glass by 0.6 to 1.2 V, depending on the layer, so only the mean of many is a prediction. A state's shares are as the DFT code divides it among the atoms, and another division would give other shares.", "zero_of_the_shifts": "The blank only adds HfO₂ to HfO₂, which should shift nothing, yet its vacuum step lies 0.26 ± 0.05 V from that of the stack with no layer, for an unknown cause. So the zero of these shifts is unsure by about that much, and those from the blank were mostly more negative than the measured ones.", "threshold_shift_of_all_cells_V": {"mean": -0.842, "standard_error": 0.079, "cells": 128, "mean_from_the_stack_with_no_layer": -0.578}, "r2SCAN": {"vacuum_step_hafnia_less_silica_eV": 0.359, "slab_gap_eV": 3.662, "highest_filled_state_shares": {"Si": 0.0, "O": 0.95, "Hf": 0.04, "Ca": 0.0}, "lowest_empty_state_shares": {"Si": 0.21, "O": 0.69, "Hf": 0.02, "Ca": 0.09}, "threshold_shift_V": -2.276, "largest_force_left_eV_per_angstrom": 0.083, "dopants": {"Ca": {"effective_coordination_number": 5.02, "oxygen_bond_angstrom": 2.335, "share_of_its_oxygens_on_Si": 0.45, "share_of_its_oxygens_on_Hf": 0.62}}, "Si_O_Si_bridges": 43, "oxygens_on_one_Si": 10, "O_O_bonds": 0}, "structure_from_the_learned_potentials": {"cell_angstrom": [10.5, 10.5, 28.0], "elements": "Si Si O O Si O Si O O O O O Si O O O Si O O O O Si O O Si O O O O O Si O O O O O O Si O O Si O O O Si O O O O O O Si O Si O O O Si O Si Si O Si Si Si Si Si O Si O Si O O O O Hf O Hf O O Hf O O Hf Hf Hf O Hf Hf O Hf O O O O O O O O Hf Hf O O O Hf Hf O Hf O O O O O Hf O O Hf Hf O O O Hf O O O O O Hf O O O Hf Hf O O O O Hf Hf Hf O O O O O O Ca O Ca Ca Ca O Ca O Ca O Ca Ca O O", "tags": "1110110010101001010011110011100110001110111001110010000001111010000001102221222211111211211112222121222122122211211222111121112111222122112121211111111111111111", "positions_angstrom": [[2.64, 10.334, 11.861], [9.88, 5.434, 10.602], [2.991, 8.724, 11.898], [8.092, 8.083, 7.499], [0.256, 2.986, 8.847], [0.898, 0.6, 15.416], [3.524, 4.917, 7.524], [3.116, 3.634, 6.58], [10.457, 5.756, 12.109], [4.098, 6.416, 5.033], [4.032, 4.118, 11.666], [0.769, 2.7, 5.603], [10.432, 0.105, 14.215], [2.774, 8.664, 6.003], [2.64, 6.227, 7.166], [7.685, 1.628, 9.458], [5.498, 5.743, 5.665], [0.227, 4.468, 9.6], [1.29, 6.825, 5.077], [4.812, 10.078, 5.597], [1.246, 6.015, 14.34], [4.286, 4.999, 10.406], [9.79, 6.986, 9.884], [3.366, 0.62, 10.644], [6.309, 0.128, 5.791], [5.06, 5.32, 7.171], [8.228, 8.293, 12.548], [3.958, 6.6, 10.634], [3.417, 4.567, 9.085], [6.863, 2.955, 7.234], [2.055, 2.389, 6.56], [5.194, 1.429, 9.127], [2.84, 0.501, 13.29], [10.346, 6.828, 7.418], [1.585, 2.335, 8.118], [8.13, 5.674, 8.512], [0.203, 1.361, 12.982], [7.483, 0.838, 10.896], [4.677, 9.076, 9.918], [6.619, 6.899, 5.609], [0.024, 0.983, 11.37], [1.061, 10.24, 11.244], [7.112, 7.211, 10.326], [3.594, 10.123, 8.032], [2.75, 7.057, 5.772], [8.366, 4.896, 10.884], [5.875, 4.878, 9.927], [6.968, 9.814, 10.709], [6.418, 1.572, 5.032], [9.166, 7.465, 5.177], [9.021, 0.471, 11.381], [3.431, 10.082, 6.425], [10.021, 4.987, 5.666], [7.791, 7.989, 5.891], [2.642, 0.963, 6.062], [6.151, 4.342, 5.057], [6.517, 0.387, 7.376], [4.302, 8.076, 11.141], [9.062, 6.156, 14.542], [10.349, 5.438, 13.811], [4.282, 0.085, 9.408], [9.66, 3.036, 7.587], [7.26, 5.644, 9.914], [9.029, 7.041, 8.338], [10.364, 6.546, 5.807], [6.956, 3.012, 5.601], [6.589, 1.735, 8.261], [8.534, 3.008, 5.204], [9.867, 3.431, 6.012], [0.136, 2.064, 10.201], [7.036, 8.376, 11.498], [7.341, 9.453, 5.338], [5.953, 7.407, 22.962], [8.345, 9.156, 20.955], [3.145, 0.406, 22.91], [5.45, 3.808, 17.69], [5.624, 2.157, 21.151], [9.762, 0.403, 21.44], [5.952, 0.408, 22.963], [3.096, 9.158, 20.953], [0.273, 7.373, 17.741], [9.139, 3.08, 16.873], [9.468, 5.711, 17.325], [2.832, 2.103, 18.844], [0.276, 3.983, 17.79], [7.096, 9.156, 22.54], [1.739, 0.289, 18.908], [8.036, 2.177, 18.729], [4.511, 7.407, 21.436], [4.058, 2.324, 17.312], [0.414, 0.243, 17.451], [0.37, 9.11, 13.855], [3.864, 7.195, 15.1], [5.624, 5.656, 21.15], [3.095, 2.158, 20.953], [0.703, 0.404, 22.966], [3.095, 5.66, 20.953], [10.12, 3.873, 14.198], [8.393, 3.908, 22.914], [8.011, 5.703, 18.867], [1.848, 5.654, 22.541], [5.952, 3.908, 22.964], [0.373, 9.156, 21.153], [4.027, 9.285, 17.067], [7.098, 5.656, 22.541], [1.848, 2.155, 22.54], [9.496, 7.405, 19.295], [7.097, 2.156, 22.541], [0.703, 3.905, 22.968], [3.143, 3.907, 22.909], [1.211, 2.234, 17.365], [4.205, 7.378, 19.233], [8.345, 2.158, 20.956], [3.024, 9.122, 18.768], [1.701, 7.344, 19.104], [3.145, 7.407, 22.912], [9.76, 7.404, 21.441], [4.512, 3.908, 21.436], [4.17, 0.398, 19.323], [9.514, 3.884, 19.328], [6.71, 2.328, 17.196], [2.944, 5.676, 18.887], [0.373, 5.655, 21.154], [6.862, 5.31, 16.927], [6.958, 9.089, 16.814], [6.974, 7.362, 18.843], [0.372, 2.155, 21.156], [8.256, 4.537, 15.704], [4.273, 3.935, 19.352], [7.084, 3.671, 14.437], [0.704, 7.405, 22.965], [1.849, 9.154, 22.54], [9.76, 3.904, 21.441], [1.502, 8.943, 17.129], [8.394, 7.407, 22.915], [8.394, 0.405, 22.913], [7.073, 0.383, 18.981], [7.974, 9.128, 18.58], [4.512, 0.408, 21.438], [2.921, 5.582, 15.445], [5.623, 9.158, 21.15], [9.55, 0.653, 18.878], [8.345, 5.659, 20.956], [6.934, 3.963, 19.144], [5.562, 8.121, 12.176], [8.883, 0.259, 14.56], [5.184, 3.163, 13.191], [6.793, 1.717, 12.031], [2.714, 9.117, 15.1], [10.412, 8.197, 11.927], [5.501, 0.429, 17.382], [3.478, 3.89, 14.63], [5.382, 7.425, 17.079], [9.553, 9.002, 17.174], [8.432, 2.205, 13.516], [4.107, 5.378, 17.195], [8.348, 8.579, 14.996], [1.847, 2.42, 14.41], [1.517, 5.636, 17.125], [1.775, 3.959, 19.155]]}, "structure_after_r2SCAN": {"cell_angstrom": [10.5, 10.5, 28.0], "elements": "Si Si O O Si O Si O O O O O Si O O O Si O O O O Si O O Si O O O O O Si O O O O O O Si O O Si O O O Si O O O O O O Si O Si O O O Si O Si Si O Si Si Si Si Si O Si O Si O O O O Hf O Hf O O Hf O O Hf Hf Hf O Hf Hf O Hf O O O O O O O O Hf Hf O O O Hf Hf O Hf O O O O O Hf O O Hf Hf O O O Hf O O O O O Hf O O O Hf Hf O O O O Hf Hf Hf O O O O O O Ca O Ca Ca Ca O Ca O Ca O Ca Ca O O", "tags": "1110110010101001010011110011100110001110111001110010000001111010000001102221222211111211211112222121222122122211211222111121112111222122112121211111111111111111", "positions_angstrom": [[2.684, 10.425, 11.811], [9.924, 5.488, 10.521], [3.048, 8.819, 11.874], [8.092, 8.083, 7.499], [0.269, 3.033, 8.819], [0.996, 0.732, 15.231], [3.524, 4.917, 7.524], [3.116, 3.634, 6.58], [10.591, 5.821, 11.957], [4.098, 6.416, 5.033], [3.992, 4.18, 11.639], [0.769, 2.7, 5.603], [10.505, 0.257, 14.068], [2.774, 8.664, 6.003], [2.64, 6.227, 7.166], [7.709, 1.637, 9.423], [5.498, 5.743, 5.665], [0.254, 4.542, 9.49], [1.29, 6.825, 5.077], [4.812, 10.078, 5.597], [1.375, 6.281, 14.094], [4.292, 5.061, 10.398], [9.792, 7.044, 9.839], [3.394, 0.704, 10.588], [6.309, 0.128, 5.791], [5.06, 5.32, 7.171], [8.294, 8.364, 12.453], [4.001, 6.672, 10.599], [3.425, 4.605, 9.082], [6.863, 2.955, 7.234], [2.055, 2.389, 6.56], [5.184, 1.481, 9.075], [2.908, 0.627, 13.21], [10.346, 6.828, 7.418], [1.585, 2.335, 8.118], [8.13, 5.674, 8.512], [0.28, 1.498, 12.857], [7.562, 0.843, 10.865], [4.723, 9.142, 9.904], [6.619, 6.899, 5.609], [0.078, 1.035, 11.296], [1.128, 10.313, 11.155], [7.128, 7.234, 10.293], [3.594, 10.123, 8.032], [2.75, 7.057, 5.772], [8.422, 4.94, 10.868], [5.891, 4.899, 9.953], [7.01, 9.844, 10.636], [6.418, 1.572, 5.032], [9.166, 7.465, 5.177], [9.108, 0.438, 11.28], [3.431, 10.082, 6.425], [10.021, 4.987, 5.666], [7.791, 7.989, 5.891], [2.642, 0.963, 6.062], [6.151, 4.342, 5.057], [6.517, 0.387, 7.376], [4.346, 8.143, 11.128], [9.191, 6.315, 14.294], [10.507, 5.588, 13.65], [4.298, 0.129, 9.383], [9.66, 3.036, 7.587], [7.275, 5.66, 9.922], [9.029, 7.041, 8.338], [10.364, 6.546, 5.807], [6.956, 3.012, 5.601], [6.589, 1.735, 8.261], [8.534, 3.008, 5.204], [9.867, 3.431, 6.012], [0.116, 2.162, 10.175], [7.08, 8.42, 11.443], [7.341, 9.453, 5.338], [6.057, 7.646, 22.643], [8.45, 9.395, 20.636], [3.25, 0.645, 22.591], [5.542, 4.039, 17.38], [5.728, 2.396, 20.832], [9.866, 0.642, 21.121], [6.057, 0.646, 22.644], [3.2, 9.396, 20.634], [0.383, 7.594, 17.467], [9.231, 3.28, 16.598], [9.569, 5.929, 17.026], [2.951, 2.338, 18.533], [0.389, 4.212, 17.497], [7.201, 9.395, 22.221], [1.849, 0.538, 18.651], [8.129, 2.417, 18.432], [4.615, 7.646, 21.117], [4.142, 2.558, 16.966], [0.508, 0.46, 17.241], [0.406, 9.26, 13.7], [4.008, 7.409, 14.811], [5.728, 5.895, 20.831], [3.199, 2.396, 20.634], [0.808, 0.642, 22.647], [3.199, 5.899, 20.634], [10.326, 4.035, 14.084], [8.498, 4.146, 22.595], [8.105, 5.941, 18.581], [1.953, 5.892, 22.222], [6.057, 4.146, 22.645], [0.478, 9.394, 20.834], [4.143, 9.514, 16.768], [7.202, 5.895, 22.222], [1.953, 2.393, 22.221], [9.587, 7.626, 18.987], [7.202, 2.394, 22.222], [0.807, 4.143, 22.649], [3.248, 4.145, 22.59], [1.324, 2.463, 17.034], [4.302, 7.613, 18.908], [8.449, 2.396, 20.637], [3.137, 9.36, 18.475], [1.79, 7.555, 18.833], [3.249, 7.646, 22.593], [9.865, 7.643, 21.122], [4.616, 4.146, 21.117], [4.285, 0.642, 18.989], [9.614, 4.12, 19.013], [6.803, 2.569, 16.868], [3.042, 5.914, 18.592], [0.477, 5.893, 20.835], [6.948, 5.561, 16.636], [7.06, 9.305, 16.546], [7.07, 7.595, 18.569], [0.477, 2.394, 20.836], [8.349, 4.761, 15.474], [4.367, 4.144, 19.027], [7.204, 3.916, 14.16], [0.809, 7.643, 22.646], [1.954, 9.392, 22.22], [9.865, 4.143, 21.122], [1.613, 9.169, 16.904], [8.498, 7.646, 22.596], [8.498, 0.644, 22.594], [7.178, 0.625, 18.659], [8.074, 9.36, 18.314], [4.617, 0.647, 21.118], [3.057, 5.812, 15.177], [5.728, 9.396, 20.831], [9.653, 0.889, 18.645], [8.449, 5.897, 20.636], [7.026, 4.19, 18.83], [5.618, 8.182, 12.14], [8.964, 0.439, 14.418], [5.284, 3.276, 13.095], [6.901, 1.741, 11.996], [2.826, 9.314, 14.91], [10.461, 8.264, 11.842], [5.614, 0.657, 17.065], [3.608, 4.085, 14.459], [5.494, 7.653, 16.804], [9.658, 9.236, 16.915], [8.557, 2.39, 13.412], [4.221, 5.621, 16.909], [8.441, 8.756, 14.84], [1.969, 2.594, 14.43], [1.628, 5.875, 16.828], [1.869, 4.189, 18.842]]}, "run_times": ["melt and quench of 2 cells with the learned potential PET-MAD, 64 runs (160 atoms): 2,224 to 5,007 s each on 4 vCPUs (AMD EPYC, Intel Xeon).", "r²SCAN relaxation, 128 runs (160 atoms): 94 to 841 s each on 16 vCPUs (AMD EPYC, Intel Xeon).", "HSE06 single point, 4 runs (160 atoms): 440 to 697 s each on 16 vCPUs (AMD EPYC, Intel Xeon)."]}